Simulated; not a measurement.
{"formula": "RbMgCl3·6H2O", "space_group": "C2/c", "property": "relaxed structure and formation energy", "method": {"name": "r²SCAN", "program": "dft", "known_error": "On oxides and halides in our tests, it missed measured formation enthalpies by 0.07 eV per atom and volumes by 1% on average. Its competing phases and elements may have used any of our builds. Put on one zero, their energies agreed within 0.13 meV per atom in nine of ten, but about one magnetic run in fifty ended in another state."}, "notes": ["The hull is built from a list of measured and predicted phases of these elements, in the same method. Most of those were relaxed by a learned potential and then loosely by DFT, which in a few left the potential's cell as it was.", "The formation energy leaves out zero-point energy, which matters with so much hydrogen.", "A label such as O1 counts that element's sites, in the structure's order.", "The gap in r²SCAN is typically 20 to 30% too narrow, by our tests."], "values": {"formation_energy_eV_per_atom": -1.338, "energy_above_hull_meV_per_atom": 0, "cohesive_energy_eV_per_atom": 3.57, "band_gap_eV": 5.84, "gap_is_direct": true, "least_direct_gap_eV": 5.84, "density_g_per_cm3": 1.82, "volume_Å3_per_atom": 12.86, "magnetic_order": "none", "dimensions_of_bonding": 3, "is_polar": false, "nearest_neighbours_Å": {"O–H": 0.97, "Mg–O": 2.05, "H–Cl": 2.17, "Rb–Cl": 3.31}, "neighbours": {"Rb": "6 Cl (2 at 3.31, 2 at 3.33 and 2 at 3.36 Å) [RbCl₆ octahedron]", "Mg": "6 O (2 at 2.05 and 4 at 2.06 Å) [MgO₆ octahedron]", "O1, O2 and O3": "2 H at 0.97 Å (106° apart) and 1 Mg at 2.05 to 2.06 Å", "H1, H2, H3, H4, H5 and H6": "1 O at 0.97 Å, facing 1 Cl at 2.17 to 2.24 Å (O–H···Cl 168 to 174°)", "Cl1": "2 H at 2.17 Å (bonded to other atoms) and 2 Rb at 3.33 Å (Rb–Cl–Rb 180°)", "Cl2": "4 H at 2.18 to 2.23 Å (bonded to other atoms) and 2 Rb at 3.31 and 3.36 Å (Rb–Cl–Rb 177°)"}, "lowest_mixture_of_other_formulas": [{"formula": "MgCl2·9H2O", "space_group": "C2/c", "share_of_atoms": 0.522, "formation_energy_eV_per_atom": -1.189, "structure_is_by_analogy": true}, {"formula": "MgCl2·4H2O", "space_group": "Pbcn", "share_of_atoms": 0.391, "formation_energy_eV_per_atom": -1.319, "structure_is_from": "the Materials Project"}, {"formula": "RbCl", "space_group": "Fm-3m", "share_of_atoms": 0.087, "formation_energy_eV_per_atom": -2.225, "structure_is_from": "the Materials Project"}], "energy_above_that_mixture_meV_per_atom": -8}, "structure": {"cell": {"a": 9.312, "b": 9.546, "c": 13.312, "beta": 90.13}, "sites": [["Rb", "4e", 0, 0.4989, 0.25], ["Mg", "4a", 0, 0, 0], ["O", "8f", 0.0888, 0.0112, 0.6413], ["O", "8f", 0.0938, 0.1879, 0.464], ["O", "8f", 0.1809, 0.1026, 0.9494], ["H", "8f", 0.0614, 0.2819, 0.4811], ["H", "8f", 0.1225, 0.0703, 0.1784], ["H", "8f", 0.135, 0.0923, 0.6717], ["H", "8f", 0.1529, 0.1983, 0.4043], ["H", "8f", 0.1951, 0.1528, 0.8865], ["H", "8f", 0.2237, 0.4212, 0.0259], ["Cl", "4b", 0, 0.5, 0], ["Cl", "8f", 0.2457, 0.2406, 0.254]], "relaxed_in": "r²SCAN", "before_relaxation": {"source": "a calculated one from the Materials Project", "space_group": "P1", "cell": {"a": 6.621, "b": 6.732, "c": 13.523, "alpha": 89.52, "beta": 88.1, "gamma": 87.93}, "sites": [["Rb", "1a", 0, 0, 0], ["Rb", "1a", 0.0251, 0.9879, 0.5057], ["Mg", "1a", 0.5144, 0.5031, 0.7639], ["Mg", "1a", 0.5185, 0.4963, 0.2531], ["O", "1a", 0.2279, 0.5861, 0.2059], ["O", "1a", 0.2289, 0.4176, 0.7223], ["O", "1a", 0.3979, 0.58, 0.9022], ["O", "1a", 0.406, 0.2252, 0.3012], ["O", "1a", 0.4329, 0.7847, 0.7057], ["O", "1a", 0.447, 0.6006, 0.396], ["O", "1a", 0.5988, 0.3883, 0.1136], ["O", "1a", 0.6003, 0.2181, 0.815], ["O", "1a", 0.6227, 0.7727, 0.2103], ["O", "1a", 0.6383, 0.4107, 0.6262], ["O", "1a", 0.7887, 0.6042, 0.8034], ["O", "1a", 0.8175, 0.4147, 0.2998], ["H", "1a", 0.1045, 0.5234, 0.2314], ["H", "1a", 0.1401, 0.3175, 0.7519], ["H", "1a", 0.179, 0.4449, 0.656], ["H", "1a", 0.1907, 0.7288, 0.2076], ["H", "1a", 0.2695, 0.5428, 0.9362], ["H", "1a", 0.291, 0.1523, 0.2761], ["H", "1a", 0.3055, 0.8525, 0.7292], ["H", "1a", 0.3285, 0.5506, 0.4334], ["H", "1a", 0.4494, 0.6929, 0.9386], ["H", "1a", 0.4564, 0.1489, 0.3583], ["H", "1a", 0.4714, 0.849, 0.6426], ["H", "1a", 0.4804, 0.7277, 0.4266], ["H", "1a", 0.5461, 0.2733, 0.0791], ["H", "1a", 0.547, 0.1425, 0.872], ["H", "1a", 0.5824, 0.8396, 0.1483], ["H", "1a", 0.6142, 0.2778, 0.6004], ["H", "1a", 0.7162, 0.4337, 0.0729], ["H", "1a", 0.7245, 0.1448, 0.7908], ["H", "1a", 0.7466, 0.8376, 0.2304], ["H", "1a", 0.7583, 0.4583, 0.589], ["H", "1a", 0.8513, 0.7291, 0.7832], ["H", "1a", 0.8591, 0.5548, 0.8633], ["H", "1a", 0.8602, 0.4386, 0.368], ["H", "1a", 0.8708, 0.2789, 0.2823], ["Cl", "1a", 0.0076, 0.998, 0.752], ["Cl", "1a", 0.0151, 0.0036, 0.2487], ["Cl", "1a", 0.0305, 0.4928, 0.5029], ["Cl", "1a", 0.4919, 0.9836, 0.0137], ["Cl", "1a", 0.5318, 0.0052, 0.5004], ["Cl", "1a", 0.9884, 0.4857, 0.9961]]}}, "notes_on_the_results": {"notes": ["DFT reaches this structure both by itself and after a learned potential has taken the relaxation's first steps. No distortion of lower symmetry was looked for, except any that an order of spins or orbitals brings, so the crystal may be unstable against one.", "The crystal's relaxation began in space group P1 with 46 atoms in the primitive cell, and ended within 0.03 Å of the higher symmetry of space group C2/c.", "The formation energy is relative to bcc Rb, hcp Mg, O₂ molecules, H₂ molecules and Cl₂ molecules.", "No other structure of this formula was found to lie lower.", "No moments survive from a start with parallel spins.", "The band gap is direct, at Γ."]}, "run_times": {"relaxation_and_ground_state": ["The learned potential PET-MAD, first guess at the structure, which DFT may not use (46 atoms): 32 s on 4 vCPUs (AMD EPYC).", "r²SCAN single point, 2 runs (46 atoms, 16 k-points, spin-polarised): 14 to 18 s each on 16 vCPUs (AMD EPYC).", "r²SCAN relaxation, 3 runs (46 atoms): from 21 s (12 k-points, 9 steps) to 28 s (64 k-points, 2 steps) on 16 vCPUs (AMD EPYC), summing to 71 s.", "r²SCAN single point with band energies, 2 runs (46 atoms, 16 k-points): 19 s (bands at 38 k-points) and 23 s (bands at 72 k-points) on 16 vCPUs (AMD EPYC).", "Together these used 41 vCPU-minutes."]}}